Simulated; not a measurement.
{"formula": "NiAuO2", "space_group": "P6_3/mmc", "property": "Bader charges", "method": {"name": "r²SCAN+U (U = 2.4 eV on Ni), with Bader's analysis of the density", "program": "our DFT code", "known_error": "In our tests on over 100 crystals, our DFT code's and VASP's mean charges of an element differed by 0.01 e in the median, and by about 0.3 e at most, in perchlorates, where our DFT code's match a calculation with all the electrons."}, "notes": ["A Bader charge is not an oxidation state: in a salt it's usually smaller, and in an alloy it also counts how the atoms share the space.", "Our own script averages the atoms' charges, and gives any maximum of the density on a bond between two like atoms of a non-metal or metalloid to those atoms.", "Electrons between the atoms, as in an electride, count as an atom's unless the density has a maximum there.", "The values leave out spin–orbit coupling.", "The remaining notes are on the crystal's structure and ground state.", "r²SCAN+U can choose the wrong magnetic order, or give one to a crystal that really has none."], "caution": "The crystal's structure or ground state is in some doubt; see the notes after the results.", "structure": {"cell": {"a": 2.981, "c": 12.027}, "sites": [["Ni", "2a", 0, 0, 0], ["Au", "2c", "1/3", "2/3", 0.25], ["O", "4f", "1/3", "2/3", 0.0837]], "relaxed_in": "r²SCAN+U (U = 2.4 eV on Ni)", "starting_structure": "a calculated one from the Materials Project"}, "values": {"mean_charges_e": {"Ni": 1.41, "Au": 0.59, "O": -1.0}, "mean_basin_volumes_Å3": {"Ni": 7.9, "Au": 17.9, "O": 10.2}}, "ground_state": {"method": "r²SCAN+U", "program": "our DFT code", "energy_above_hull_meV_per_atom": 0, "magnetic_order": "ferromagnetic"}, "notes_on_the_results": {"notes": ["The remaining notes are on the crystal's structure and ground state.", "The crystal comes out as a metal with its U, which suits insulators: a U favours moments, and an order of charges or orbitals that would open a gap can be missed."]}, "run_times": {"this_property": ["Our DFT code, r²SCAN+U single point with Bader charges (8 atoms, 1,200 k-points, spin-polarised): 56 s on 4 vCPUs (AMD EPYC)."]}}